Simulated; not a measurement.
{"formula": "K2In3GaBr6", "space_group": "C2/m", "property": "spin–orbit splittings at the band edges", "method": {"name": "r²SCAN with spin–orbit coupling", "program": "dft", "known_error": "In our tests on 11 semiconductors with no atom heavier than tellurium, r²SCAN's split-off energies were typically 5% under the measured ones (in Carrier and Wei, arXiv:cond-mat/0403409), while its gaps are usually too narrow, and its spin splittings have had only one test against measurement (Sakano et al., arXiv:1205.3005)."}, "notes": ["The bands, and so the gap, were made self-consistent with spin–orbit coupling, with no atom moved.", "The crystal has an inversion, which with time reversal keeps every level twofold, so no band's spins are split.", "Coordinates of k are in the reciprocal axes of the conventional cell.", "The remaining notes are on the crystal's structure and ground state.", "The gap of a halide in r²SCAN+rVV10 is typically 25 to 35% too narrow, by our tests."], "values": {"r²SCAN_gap_without_the_coupling_eV": 2.23, "r²SCAN_gap_with_the_coupling_eV": 2.21, "valence_top_at": "near k = (0, 0.5, 0)", "conduction_bottom_at": "zone-boundary point k = (1, 0, 0)", "valence_spin_splitting_meV": 0, "valence_spin_splitting_coefficient_α_eV_Å": 0, "conduction_spin_splitting_meV": 0, "conduction_spin_splitting_coefficient_α_eV_Å": 0}, "structure": {"cell": {"a": 20.137, "b": 4.572, "c": 9.242, "beta": 104.54}, "sites": [["K", "4i", 0.3361, 0, 0.165], ["In", "2a", 0, 0, 0], ["In", "4i", 0.3314, 0, 0.6583], ["Ga", "2c", 0, 0, 0.5], ["Br", "4i", 0.158, 0, 0.5876], ["Br", "4i", 0.1682, 0, 0.0851], ["Br", "4i", 0.4975, 0, 0.7384]], "relaxed_in": "r²SCAN+rVV10", "starting_structure": "a calculated one from the Alexandria database"}, "ground_state": {"method": "r²SCAN+rVV10", "program": "dft", "energy_above_hull_meV_per_atom": 92, "magnetic_order": "none"}, "notes_on_the_results": {"notes": ["Without the coupling, neither edge is a threefold level that lies clear of the other bands, so no split-off energy is given."]}, "run_times": {"this_property": ["r²SCAN single point, 2 runs (12 atoms): 20 s (24 k-points) and 25 s (96 k-points) on 4 vCPUs (Intel Xeon).", "r²SCAN single point with band energies, 2 runs (12 atoms, 24 k-points): 10 s (bands at 75 k-points) and 12 s (bands at 56 k-points) on 16 vCPUs.", "r²SCAN single point with band energies (12 atoms, 24 k-points, bands at 11 k-points): 14 s on 4 vCPUs (Intel Xeon).", "r²SCAN+SOC single point with band energies (12 atoms, 24 k-points, with a search for the band edges over many further k-points): 18 s on 16 vCPUs (Intel Xeon).", "Together these used 15 vCPU-minutes."]}}